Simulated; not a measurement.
{"formula": "TlAuCl4", "space_group": "C2/c", "property": "dielectric response", "method": {"name": "r²SCAN perturbation theory for the field, and r²SCAN+rVV10 finite displacements for the vibrations, at 0 K", "program": "dft", "known_error": "In our tests against measurements, in r²SCAN, electronic permittivities under 5, in transition metals' compounds, were typically 10% off (4 crystals), and static ones under 20 were 4% off (85, mostly measured at room temperature)."}, "notes": ["The indices and the reflectance, at normal incidence, hold well below the gap and above the vibrations, and the polarisability is by Clausius and Mossotti's relation. A single permittivity is a mean over directions, and the single index and the reflectance follow from the mean electronic permittivity. The principal indices are listed lowest first, and the birefringence is their spread.", "Tensors have x along a and y in the plane of a and b, and a Born tensor is that of the atom at its site's listed position, with a row for each direction of the field. An element's sites are numbered in the structure's order.", "The listed frequencies are harmonic, at Γ and transverse, with each degenerate set given once. Stability away from Γ wasn't calculated.", "The values leave out spin–orbit coupling.", "The remaining notes are on the crystal's structure and ground state.", "In our tests on compounds of Rh, Ir, Pd, Pt or Au with oxygen or a halogen, the gap in r²SCAN+rVV10 was typically 30 to 50% narrower than HSE06's, which may itself be too wide."], "structure": {"cell": {"a": 11.974, "b": 5.681, "c": 9.704, "beta": 100.42}, "sites": [["Tl", "4e", 0, 0.2348, 0.25], ["Au", "4c", 0.25, 0.25, 0], ["Cl", "8f", 0.0569, 0.2568, 0.9276], ["Cl", "8f", 0.2307, 0.0571, 0.6495]], "relaxed_in": "r²SCAN+rVV10", "starting_structure": "a measured one from the Crystallography Open Database"}, "values": {"static_permittivity": 9.04, "electronic_permittivity": 4.18, "ionic_permittivity": 4.86, "refractive_index": 2.04, "principal_refractive_indices": [1.98, 2.01, 2.138], "birefringence": 0.158, "reflectance_below_the_gap": 0.118, "electronic_polarisability_Å3_per_formula_unit": 19.9, "static_permittivity_tensor": [[9.57, 0, 0.37], [0, 8.75, 0], [0.37, 0, 8.79]], "electronic_permittivity_tensor": [[4.52, 0, 0.15], [0, 3.92, 0], [0.15, 0, 4.09]], "born_charges_e": [{"site": "Tl", "mean": 1.89, "tensor": [[1.8, 0, -0.11], [0, 1.97, 0], [-0.07, 0, 1.89]]}, {"site": "Au", "mean": 1.44, "tensor": [[1.97, 0.27, 0.18], [0.36, 1.07, -0.31], [0.17, -0.86, 1.29]]}, {"site": "Cl1", "mean": -0.84, "tensor": [[-1.21, 0.11, -0.22], [0.01, -0.58, -0.17], [-0.22, -0.14, -0.73]]}, {"site": "Cl2", "mean": -0.83, "tensor": [[-0.68, 0.01, 0.18], [-0.03, -0.95, -0.23], [0.17, -0.35, -0.86]]}], "infrared_active_frequencies_cm-1": [30, 38, 43, 44, 52, 61, 105, 112, 141, 148, 170, 171, 173, 179, 342, 343, 348, 354], "permittivity_that_each_adds": [0.05, 1.54, 1.36, 1.29, 0.03, 0.03, 0.01, 0.0, 0.17, 0.13, 0.05, 0.01, 0.01, 0.0, 0.04, 0.05, 0.09, 0.0], "other_optical_frequencies_cm-1": [29, 31, 49, 78, 88, 94, 94, 107, 116, 176, 177, 311, 312, 338, 338], "highest_polar_longitudinal_frequency_cm-1": 358}, "ground_state": {"method": "r²SCAN+rVV10", "program": "dft", "energy_above_hull_meV_per_atom": 0, "magnetic_order": "none"}, "notes_on_the_results": {"notes": ["Of the 4.86 that the ions add to the mean permittivity, 1.54 comes from the vibration at 38 cm⁻¹ (kinetic energy 61% Tl, 23% Au and 16% Cl), 1.36 from that at 43 cm⁻¹ (60% Tl, 27% Au and 13% Cl) and 1.29 from that at 44 cm⁻¹ (61% Tl, 25% Au and 14% Cl). The polar vibrations' mean frequency, weighted by what each adds and taken over inverse squares, is 44 cm⁻¹.", "The lowest optical vibration's kinetic energy is 98% Tl, and the highest one's 74% Cl and 26% Au.", "The structure's symmetry forbids piezoelectricity."]}, "run_times": {"this_property": ["r²SCAN+rVV10 finite-difference Γ-point phonons with their ground state (12 atoms, 50 k-points): 62 s on 16 vCPUs (AMD EPYC).", "r²SCAN DFPT permittivity and Born charges with their ground state (12 atoms, 50 k-points, further k-points of its own for the field's response): 16 s on 16 vCPUs (AMD EPYC).", "Together these used 21 vCPU-minutes."]}}